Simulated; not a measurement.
{"formula": "HgCrSeO6", "space_group": "C2", "property": "magnetic ground state among collinear orders", "method": {"name": "r²SCAN", "program": "dft", "known_error": "On insulators without a U in our tests, it told rightly whether a magnet has a net moment or is an antiferromagnet in 124 of 135, missed measured ordered moments by 0.4 μB on average, and gave an order to 9 of 22 that really have none. Its competing phases and elements may have used any of our builds. Put on one zero, their energies agreed within 0.13 meV per atom in nine of ten, but about one magnetic run in fifty ended in another state."}, "notes": ["The moments are spins alone, and a site's is that within a sphere whose radius is about 0.4 of its atom's shortest bond.", "A label such as O3 counts that element's sites, in the structure's order.", "The values with spin–orbit coupling rest on a further run, with no atom moved and the spins started along c. All the others leave it out."], "caution": "Some of these results are doubtful; see the notes after them.", "values": {"magnetic_order": "antiferromagnetic", "kind_of_order_is_decided_in_this_method": true, "net_moment_μB_per_formula_unit": 0.0, "site_moments_μB": {"Cr": [1.6, -1.6], "O3": [0.07, -0.07]}, "with_spin_orbit": {"sizes_of_spin_moments_μB": {"Cr": 1.6}}, "without_it_on_the_same_k_points": {"sizes_of_spin_moments_μB": {"Cr": 1.6}}, "list_of_orders": [{"order": "the ground state's order (spins opposed in half of the Cr–Cr pairs at 4.92 Å, half at 4.95 Å, all at 4.99 Å, half at 6.83 Å and none at 6.88 Å)", "energy_meV_per_magnetic_atom": -3.2}, {"order": "spins opposed in half of the Cr–Cr pairs at 4.92 Å, none at 4.95 Å, all at 4.99 Å, all at 6.83 Å and half at 6.88 Å", "energy_meV_per_magnetic_atom": -2.9}, {"order": "spins opposed in half of the Cr–Cr pairs at 4.92 Å, half at 4.95 Å, all at 4.99 Å, half at 6.83 Å and half at 6.88 Å", "energy_meV_per_magnetic_atom": -2.6}, {"order": "spins opposed in half of the Cr–Cr pairs at 4.92 Å, half at 4.95 Å, all at 4.99 Å, half at 6.83 Å and all at 6.88 Å", "energy_meV_per_magnetic_atom": -2.3}, {"order": "parallel spins", "energy_meV_per_magnetic_atom": 0}, {"order": "spins opposed in all of the Cr–Cr pairs at 4.92 Å, none at 4.95 Å, none at 4.99 Å, none at 6.83 Å and all at 6.88 Å", "energy_meV_per_magnetic_atom": 11.8}]}, "structure": {"cell": {"a": 4.994, "b": 8.476, "c": 4.955, "beta": 93.35}, "sites": [["Hg", "2a", 0, 0, 0], ["Cr", "2b", 0, 0.6733, 0.5], ["Se", "2b", 0, 0.3282, 0.5], ["O", "4c", 0.1294, 0.489, 0.7044], ["O", "4c", 0.1857, 0.189, 0.7075], ["O", "4c", 0.208, 0.8063, 0.7094]], "relaxed_in": "r²SCAN", "starting_structure": "a calculated one from the Alexandria database"}, "ground_state": {"method": "r²SCAN", "program": "dft", "energy_above_hull_meV_per_atom": 87}, "notes_on_the_results": {"notes": ["By their coarse meshes of k-points, the list's energies can be several meV off.", "Spins are opposed in half of the Cr–Cr pairs at 4.92 Å and in half at 4.95 Å.", "This is the lowest state found from 15 collinear starts. The list's distances and energies, per Cr, are from rougher runs with fewer k-points, on the structure relaxed from parallel spins. With the two compared states relaxed and with the full k-points, this state lies 3.6 meV per Cr below parallel spins. The list leaves out further states, from −2.3 up.", "Without a U, the gap in r²SCAN of a compound with moments on an open d shell can be several times too narrow."]}}